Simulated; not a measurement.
{"step": "CH3C(CH3)NCH* → CH3C(CH2)NCH* + H*", "face": "CoSi₂(111)", "about": "Part of a network of reactions for the thermal atomic layer deposition of CoSi2 on itself. The slab was cut from the crystal at rev-vdW-DF2's lattice (a = 5.349 Å), and is 10.7 Å thick, with its lowest 50% of atoms held and Si outermost. In rev-vdW-DF2 it had the lowest surface energy of 18 endings of 9 low-index faces that aren't polar, each in its smallest cell, at chemical potentials midway between those of the film's equilibria with its two neighbouring solids. In rev-vdW-DF2's tests of this slab with Cl, CO and an adatom, a finer k-mesh than the energies' moved an energy of adsorption by up to 0.02 eV (1.6%), a wider cell (where the site was the same) by 0.01 eV (1.2%), and more held layers by 0.09 eV (7.5%), where the percentages are of those energies' mean size.", "method": "Plane-wave PAW DFT in our DFT code. rev-vdW-DF2 made the structures and vibrations, from starts that learned potentials proposed, and r²SCAN+rVV10, optB88-vdW and RPBE are single points on those structures. optB88-vdW is close kin to rev-vdW-DF2, so their agreement shows little, and RPBE has no dispersion, so it binds large fragments too weakly. A star marks what is adsorbed. Each fragment is alone in its cell on a clean face, where a film that grows is crowded and rough. Energies are electronic, with no zero-point energy unless they say so. The slab is Co36Si72, with its lowest 54 atoms held, in a cell of 1.12 nm² by 27.5 Å, with a dipole correction. Its k-mesh is 2×2 shifted for structures and 3×3 shifted for energies, which are extrapolated from a Gaussian smearing of 0.2 eV. Each energy had a search for lower electronic states. rev-vdW-DF2's also tested for a magnet, and the other methods have spin only where it found one. Wavenumbers are with the slab held still, so by the reduced mass the stretch of a bond to one of its atoms is too low, by up to about half where that atom is much the lighter. Reactants and products are each at their lowest found, and apart, from runs that aren't among those timed here. Atoms count as bonded within 1.22 times the sum of their covalent radii plus 0.1 Å, and hollows of different stacking aren't told apart.", "search": "The learned potential PET-MAD began 18 scans and 40 guesses with the bonds half made, and refined the lowest, which it also tried at 24 other places. Another learned potential climbed from 32 copies of the lowest tops. DFT tried 4 of the lowest paths, and a lower one may exist. Moves between sites and conformers are taken to be faster than the step. One calculator jumped between all these structures, which is the likely cause of any warning on its trajectory's energy.", "known_errors": ["Against 15 barriers of small molecules on Ru, Rh, Ir and NiAl, derived from measurements (three are those of functionals that match molecular beams, one of them RPBE), the mean absolute error was 0.41 eV (46% of the mean size) in rev-vdW-DF2, 0.50 (55%) in r²SCAN+rVV10, 0.35 (39%) in optB88-vdW and 0.16 (18%) in RPBE. On average rev-vdW-DF2 put the 7 from the gas 0.56 eV (77%) too low, the 5 splittings on the surface 0.29 eV (31%) too low and the 3 recombinations 0.28 eV (22%) too high. In rev-vdW-DF2, 29 differences between them of over 0.2 eV (0.87 on average) were 58% off, and 86% had the right sign. So rev-vdW-DF2 missed our pass mark (0.2 eV and 25%, with differences under 50% off and 85% right in sign). RPBE met it. Trends between faces are barely tested. No measured case had a halogen, a precursor or a large ligand, or was on Mo or a silicide.", "A random 162 steps were searched again on PET-MAD alone, about three times as hard and from another seed. In rev-vdW-DF2 its top was over 0.1 eV lower (about 14% of a typical barrier) in 24, and that much higher in 11. Only 10 of the lower ones were converged saddles that lead to the products, and those were at most 0.5 eV lower.", "As a test of the program alone, VASP made r²SCAN+rVV10 single points on the same structures for 1099 steps of smaller fragments without spin. Its barriers differed from our DFT code's by a mean 0.004 eV (0.6% of their mean size), and by at most 0.03."], "outcome": "The top is a saddle that was converged on DFT's forces, with a negative curvature along its mode. DFT relaxations from its two sides gave the structures before and after it. Those could stop at 0.05 eV/Å, so either may be a shelf and no true minimum.", "top_above_the_reactants_eV": {"rev-vdW-DF2": 0.99, "r²SCAN+rVV10": 1.04, "optB88-vdW": 1.05, "RPBE": 1.21, "range": "0.22 eV, 21% of their mean size (0.06 eV without RPBE)"}, "reaction_energy_eV": {"rev-vdW-DF2": 0.33, "r²SCAN+rVV10": 0.15, "optB88-vdW": 0.38, "RPBE": 0.45, "range": "0.30 eV, 92% of their mean size (0.23 eV without RPBE)", "signs": "agree"}, "rates": {"about": "By transition-state theory, at kT/h over the highest in free energy of the top and the two sides, with no tunnelling, diffusion or count of equivalent paths. Where two fragments meet, a constant is per site, and is to be multiplied by both coverages. The adsorbate's atoms vibrate harmonically on a rigid slab, with imaginary modes and those under 50 cm⁻¹ raised to that, which understates the entropy of what is loosely bound.", "°C": [200, 300, 400], "forward": {"rev-vdW-DF2_zero_point_change_to_the_top_eV": -0.2, "rev-vdW-DF2_prefactor_over_the_top_at_300_°C_per_s": "1.5e+12", "log10_rate_constant_per_s": {"rev-vdW-DF2": [3.7, 5.2, 6.3], "r²SCAN+rVV10": [3.2, 4.9, 6.0], "optB88-vdW": [3.1, 4.7, 5.9], "RPBE": [1.4, 3.3, 4.7], "range": [2.3, 1.9, 1.6], "range_without_RPBE": [0.6, 0.5, 0.4]}}, "backward": {"rev-vdW-DF2_zero_point_change_to_the_top_eV": -0.08, "rev-vdW-DF2_prefactor_over_the_top_at_300_°C_per_s": "6.0e+12", "log10_rate_constant_per_s": {"rev-vdW-DF2": [6.5, 7.7, 8.5], "r²SCAN+rVV10": [4.1, 5.7, 6.8], "optB88-vdW": [6.4, 7.5, 8.4], "RPBE": [5.5, 6.8, 7.7], "range": [2.4, 2.0, 1.7], "range_without_RPBE": [2.4, 2.0, 1.7]}}}, "in_rev-vdW-DF2": {"apart": {"CH3C(CH3)NCH*": "C to 1 Co and 1 Si; N to 1 Si", "CH3C(CH2)NCH*": "C to 1 Co and 1 Si; C to 1 Si", "H*": "H to 1 Co and 1 Si"}, "along_the_path": {"before": {"eV_against_the_top_on_the_structures_mesh": -0.98, "parting_C9–H12_Å": 1.1, "bonded": "C to 1 Co and 1 Si; N to 1 Si"}, "top": {"eV_against_the_top_on_the_structures_mesh": 0.0, "parting_C9–H12_Å": 1.66, "bonded": "C to 1 Co and 1 Si; N to 1 Si; H to 1 Co"}, "after": {"eV_against_the_top_on_the_structures_mesh": -0.67, "parting_C9–H12_Å": 3.13, "bonded": "C to 1 Co and 1 Si; N to 1 Si; H to 1 Co and 1 Si"}}, "at_the_top": {"bonds_to_the_slab_Å": {"C1–Si(s)": [1.95], "C1–Co(s)": [2.02], "N3–Si(s)": [1.82], "H12–Co(s)": [1.76]}, "own_bonds_Å": {"C1–N3": 1.43, "N3–C4": 1.36, "C4–C5": 1.5, "C4–C9": 1.39}, "bader_charge_e": -1.32, "bader_charges_e": {"C1": -0.4, "N3": -1.42, "C4": 0.45, "C5": 0.02, "C9": -0.1}, "work_function_eV": {"clean": 5.15, "with_it": 4.44}, "d_band_centre_of_the_bonded_atoms_when_clean_eV": -1.26, "largest_move_of_a_slab_atom_Å": 0.17, "wavenumbers_cm-1": "1016i 71 93 123 162 232 277 302 400 459 497 539 571 643 720 765 844 878 934 995 1004 1014 1129 1198 1334 1358 1362 1415 1431 1496 2928 2932 2976 3018 3044 3120", "structure_Å": "C1 0.00 0.00 1.20; H2 -0.43 -0.65 1.99; N3 0.03 1.39 1.55; C4 0.65 1.99 2.59; C5 1.54 1.16 3.46; H6 2.07 1.78 4.19; H7 0.95 0.41 4.02; H8 2.27 0.60 2.86; C9 0.61 3.38 2.63; H10 1.22 3.91 3.37; H11 -0.29 3.91 2.30; H12 1.22 3.64 1.11; Co(s) -0.60 0.06 -0.72; Si(s) 1.38 -0.89 0.16; Si(s) -0.48 2.26 0.03; Co(s) 1.40 3.45 -0.63"}}, "run_times": ["a search for a fragment's poses with the learned potential PET-MAD (120 atoms): 1,260 s on 16 vCPUs (AMD EPYC).", "a search for a step's saddles with the learned potential PET-MAD (120 atoms): 817 s on 16 vCPUs (AMD EPYC).", "rev-vdW-DF2 search for a saddle and its ends in our DFT code, with the learned potential PET-MAD choosing the steps, 2 runs (120 atoms): 643 to 853 s each on 16 vCPUs (AMD EPYC).", "rev-vdW-DF2 relaxation of a slab in our DFT code (108 atoms): 32 s on 16 vCPUs (AMD EPYC).", "rev-vdW-DF2 single point on a slab in our DFT code, with a search for lower electronic states, 3 runs (108 to 120 atoms): 19 to 245 s each on 16 vCPUs (AMD EPYC).", "r²SCAN+rVV10 single point on a slab in our DFT code, with a search for lower electronic states, 2 runs (108 to 120 atoms): 115 to 159 s each on 16 vCPUs (AMD EPYC).", "optB88-vdW single point on a slab in our DFT code, with a search for lower electronic states, 2 runs (108 to 120 atoms): 45 to 101 s each on 16 vCPUs (AMD EPYC).", "RPBE single point on a slab in our DFT code, with a search for lower electronic states, 2 runs (108 to 120 atoms): 34 to 40 s each on 16 vCPUs (AMD EPYC).", "searches for saddles and their ends with a learned potential, and not DFT (120 atoms): 28 s on one shared H100.", "rev-vdW-DF2 force constants of an adsorbate by finite differences in our DFT code, 2 runs (120 atoms): 540 to 545 s each on 16 vCPUs (AMD EPYC)."]}